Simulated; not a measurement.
{"formula": "Fe3OF5", "space_group": "C2/m", "property": "infrared spectrum", "method": {"name": "r²SCAN+U (U = 2.5 eV on Fe), from the harmonic vibrations at Γ and the Born charges, with those charges from Berry phases, and with the electronic permittivity in HSE06", "program": "dft", "known_error": "In our tests of r²SCAN on 200 measured infrared and Raman lines of 41 crystals, half of the frequencies were within 1.6% and nine in ten within 7%, soft ones worst, but no intensity was compared with a measurement; none of those tests was on a magnet."}, "notes": ["In our tests HSE06's electronic permittivity was 5% below the measured one in MnO, and 7 to 25% below PBEsol+U's in four oxides.", "By symmetry, the optical modes are 14Ag + 10Bg, seen in Raman spectra alone; and 10Au + 17Bu, seen in infrared spectra alone.", "Only a few kinds of bond are examined in naming a mode's motion, so it may also stretch others.", "The lines are at their harmonic, transverse frequencies. Stability away from Γ wasn't calculated. Intensities are areas, averaged over directions and for a mole of the formula as it's written. A relative one has the largest as 100, and is null where symmetry forbids the line. Brackets give the direction of the field that is absorbed. Only the main shares of the kinetic energy are given.", "The remaining notes are on the crystal's structure and ground state.", "In our tests on five chlorides and bromides, the gap in r²SCAN with a U was up to 1.5 eV too narrow. We have tested no fluoride, whose gap may be several eV too narrow.", "r²SCAN+U can choose the wrong magnetic order, or give one to a crystal that really has none."], "caution": "Some of these results are doubtful; see the notes after them.", "structure": {"cell": {"a": 9.174, "b": 6.738, "c": 7.283, "beta": 109.76}, "sites": [["Fe", "2a", 0, 0, 0], ["Fe", "2c", 0, 0, 0.5], ["Fe", "4i", 0.338, 0, 0.8255], ["Fe", "4i", 0.3562, 0, 0.3468], ["O", "4i", 0.4292, 0, 0.6251], ["F", "4g", 0, 0.2913, 0], ["F", "4i", 0.12, 0, 0.3131], ["F", "4i", 0.2463, 0, 0.047], ["F", "8j", 0.1598, 0.2041, 0.6789]], "relaxed_in": "r²SCAN+U (U = 2.5 eV on Fe)", "starting_structure": "a calculated one from the Alexandria database"}, "values": {"infrared_active_lines": 27, "strongest_line_cm-1": 277, "its_intensity_km_per_mol": 412, "total_intensity_km_per_mol": 3062, "highest_polar_longitudinal_frequency_cm-1": 703, "lines": [{"frequency_cm-1": 78, "symmetry": "Bg", "relative_intensity": null, "raman_active": true, "kinetic_energy": "F 84%"}, {"frequency_cm-1": 101, "symmetry": "Au (∥ b)", "relative_intensity": 0, "raman_active": false, "kinetic_energy": "Fe 67%, F 32%"}, {"frequency_cm-1": 113, "symmetry": "Bg", "relative_intensity": null, "raman_active": true, "kinetic_energy": "Fe 59%, F 38%"}, {"frequency_cm-1": 115, "symmetry": "Bu (⊥ b)", "relative_intensity": 0, "raman_active": false, "kinetic_energy": "Fe 74%, F 24%"}, {"frequency_cm-1": 122, "symmetry": "Ag", "relative_intensity": null, "raman_active": true, "kinetic_energy": "F 52%, Fe 41%"}, {"frequency_cm-1": 140, "symmetry": "Bu (⊥ b)", "relative_intensity": 0, "raman_active": false, "kinetic_energy": "Fe 76%, F 22%"}, {"frequency_cm-1": 141, "symmetry": "Bg", "relative_intensity": null, "raman_active": true, "kinetic_energy": "F 76%, Fe 24%"}, {"frequency_cm-1": 146, "symmetry": "Bu (⊥ b)", "relative_intensity": 2, "raman_active": false, "kinetic_energy": "F 53%, Fe 44%"}, {"frequency_cm-1": 162, "symmetry": "Au (∥ b)", "relative_intensity": 1, "raman_active": false, "kinetic_energy": "F 78%, Fe 19%"}, {"frequency_cm-1": 167, "symmetry": "Bg", "relative_intensity": null, "raman_active": true, "kinetic_energy": "F 86%"}, {"frequency_cm-1": 167, "symmetry": "Au (∥ b)", "relative_intensity": 0, "raman_active": false, "kinetic_energy": "F 59%, Fe 24%, O 17%"}, {"frequency_cm-1": 172, "symmetry": "Bu (⊥ b)", "relative_intensity": 51, "raman_active": false, "kinetic_energy": "F 66%, Fe 33%"}, {"frequency_cm-1": 173, "symmetry": "Ag", "relative_intensity": null, "raman_active": true, "kinetic_energy": "Fe 66%, F 30%"}, {"frequency_cm-1": 191, "symmetry": "Bg", "relative_intensity": null, "raman_active": true, "kinetic_energy": "F 63%, O 24%"}, {"frequency_cm-1": 193, "symmetry": "Au (∥ b)", "relative_intensity": 5, "raman_active": false, "kinetic_energy": "F 95%"}, {"frequency_cm-1": 199, "symmetry": "Bu (⊥ b)", "relative_intensity": 0, "raman_active": false, "kinetic_energy": "Fe 65%, F 34%"}, {"frequency_cm-1": 201, "symmetry": "Au (∥ b)", "relative_intensity": 52, "raman_active": false, "kinetic_energy": "F 52%, Fe 31%, O 17%"}, {"frequency_cm-1": 215, "symmetry": "Ag", "relative_intensity": null, "raman_active": true, "kinetic_energy": "Fe 64%, F 35%"}, {"frequency_cm-1": 218, "symmetry": "Bu (⊥ b)", "relative_intensity": 6, "raman_active": false, "kinetic_energy": "Fe 62%, F 37%"}, {"frequency_cm-1": 238, "symmetry": "Ag", "relative_intensity": null, "raman_active": true, "kinetic_energy": "Fe 67%, F 31%"}, {"frequency_cm-1": 250, "symmetry": "Bu (⊥ b)", "relative_intensity": 0, "raman_active": false, "kinetic_energy": "Fe 77%, F 16%"}, {"frequency_cm-1": 257, "symmetry": "Bg", "relative_intensity": null, "raman_active": true, "kinetic_energy": "Fe 59%, F 34%"}, {"frequency_cm-1": 258, "symmetry": "Ag", "relative_intensity": null, "raman_active": true, "kinetic_energy": "F 91%", "motion": "stretches Fe–F"}, {"frequency_cm-1": 263, "symmetry": "Au (∥ b)", "relative_intensity": 1, "raman_active": false, "kinetic_energy": "Fe 76%, F 16%"}, {"frequency_cm-1": 266, "symmetry": "Ag", "relative_intensity": null, "raman_active": true, "kinetic_energy": "F 81%, Fe 17%"}, {"frequency_cm-1": 271, "symmetry": "Bg", "relative_intensity": null, "raman_active": true, "kinetic_energy": "F 75%, O 21%"}, {"frequency_cm-1": 277, "symmetry": "Bu (⊥ b)", "relative_intensity": 100, "raman_active": false, "kinetic_energy": "F 75%, Fe 24%", "motion": "stretches Fe–F"}, {"frequency_cm-1": 279, "symmetry": "Bg", "relative_intensity": null, "raman_active": true, "kinetic_energy": "F 74%, O 16%"}, {"frequency_cm-1": 295, "symmetry": "Bu (⊥ b)", "relative_intensity": 55, "raman_active": false, "kinetic_energy": "F 84%, Fe 16%", "motion": "stretches Fe–F"}, {"frequency_cm-1": 304, "symmetry": "Ag", "relative_intensity": null, "raman_active": true, "kinetic_energy": "F 82%, Fe 17%", "motion": "stretches Fe–F"}, {"frequency_cm-1": 309, "symmetry": "Au (∥ b)", "relative_intensity": 16, "raman_active": false, "kinetic_energy": "Fe 69%, O 15%, F 15%"}, {"frequency_cm-1": 315, "symmetry": "Bu (⊥ b)", "relative_intensity": 13, "raman_active": false, "kinetic_energy": "F 66%, Fe 34%", "motion": "stretches Fe–F"}, {"frequency_cm-1": 318, "symmetry": "Bu (⊥ b)", "relative_intensity": 4, "raman_active": false, "kinetic_energy": "Fe 92%"}, {"frequency_cm-1": 319, "symmetry": "Bg", "relative_intensity": null, "raman_active": true, "kinetic_energy": "F 90%", "motion": "stretches Fe–F"}, {"frequency_cm-1": 340, "symmetry": "Au (∥ b)", "relative_intensity": 20, "raman_active": false, "kinetic_energy": "F 67%, O 25%", "motion": "stretches Fe–F"}, {"frequency_cm-1": 345, "symmetry": "Bu (⊥ b)", "relative_intensity": 25, "raman_active": false, "kinetic_energy": "F 80%, Fe 20%", "motion": "stretches Fe–F"}, {"frequency_cm-1": 353, "symmetry": "Ag", "relative_intensity": null, "raman_active": true, "kinetic_energy": "F 93%", "motion": "stretches Fe–F"}, {"frequency_cm-1": 362, "symmetry": "Ag", "relative_intensity": null, "raman_active": true, "kinetic_energy": "Fe 61%, F 36%", "motion": "stretches Fe–F"}, {"frequency_cm-1": 376, "symmetry": "Bu (⊥ b)", "relative_intensity": 65, "raman_active": false, "kinetic_energy": "F 78%, Fe 21%", "motion": "stretches Fe–F"}, {"frequency_cm-1": 388, "symmetry": "Bg", "relative_intensity": null, "raman_active": true, "kinetic_energy": "F 80%, Fe 19%", "motion": "stretches Fe–F"}, {"frequency_cm-1": 402, "symmetry": "Au (∥ b)", "relative_intensity": 71, "raman_active": false, "kinetic_energy": "F 79%", "motion": "stretches Fe–F"}, {"frequency_cm-1": 404, "symmetry": "Bu (⊥ b)", "relative_intensity": 59, "raman_active": false, "kinetic_energy": "F 84%", "motion": "stretches Fe–F"}, {"frequency_cm-1": 405, "symmetry": "Ag", "relative_intensity": null, "raman_active": true, "kinetic_energy": "F 75%, Fe 25%", "motion": "stretches Fe–F"}, {"frequency_cm-1": 447, "symmetry": "Bu (⊥ b)", "relative_intensity": 9, "raman_active": false, "kinetic_energy": "F 87%", "motion": "stretches Fe–F"}, {"frequency_cm-1": 452, "symmetry": "Ag", "relative_intensity": null, "raman_active": true, "kinetic_energy": "O 78%", "motion": "stretches Fe–O"}, {"frequency_cm-1": 453, "symmetry": "Au (∥ b)", "relative_intensity": 61, "raman_active": false, "kinetic_energy": "F 72%, Fe 27%", "motion": "stretches Fe–F"}, {"frequency_cm-1": 479, "symmetry": "Ag", "relative_intensity": null, "raman_active": true, "kinetic_energy": "F 83%", "motion": "stretches Fe–F"}, {"frequency_cm-1": 485, "symmetry": "Ag", "relative_intensity": null, "raman_active": true, "kinetic_energy": "F 96%", "motion": "stretches Fe–F"}, {"frequency_cm-1": 585, "symmetry": "Bu (⊥ b)", "relative_intensity": 37, "raman_active": false, "kinetic_energy": "O 72%, F 16%", "motion": "stretches Fe–O"}, {"frequency_cm-1": 647, "symmetry": "Bu (⊥ b)", "relative_intensity": 88, "raman_active": false, "kinetic_energy": "O 87%", "motion": "stretches Fe–O"}, {"frequency_cm-1": 736, "symmetry": "Ag", "relative_intensity": null, "raman_active": true, "kinetic_energy": "O 93%", "motion": "stretches Fe–O"}]}, "ground_state": {"method": "r²SCAN+U", "program": "dft", "energy_above_hull_meV_per_atom": 14, "magnetic_order": "ferrimagnetic"}, "notes_on_the_results": {"notes": ["The second strongest line, at 647 cm⁻¹, is 88% as strong as the strongest, so a small error could make them change places.", "The Born charges, as means over directions and each element's atoms, are 2.64 for Fe, −1.63 for O and −1.26 for F. A line's dipole needn't follow from the mean Born charges, since their principal values run from 1.88 to 3.71 for Fe, from −2.06 to −0.96 for O and from −1.96 to −0.69 for F."]}, "run_times": {"this_property": ["r²SCAN+U finite-difference Γ-point phonons with their ground state (18 atoms, 75 k-points, spin-polarised): 17 min on 16 vCPUs (Intel Xeon).", "r²SCAN+U single point with Berry-phase polarisation, 34 runs (18 atoms, 100 k-points, spin-polarised): 7 to 77 s each on 16 vCPUs, summing to 21 min.", "HSE06 single point (18 atoms, 18 k-points, spin-polarised): 2.4 min on 16 vCPUs (AMD EPYC).", "HSE06 DFPT permittivity and Born charges with their ground state (18 atoms, 18 k-points, further k-points of its own for the field's response, spin-polarised): 5.2 min on 16 vCPUs (AMD EPYC).", "Together these used 12 vCPU-hours."]}}